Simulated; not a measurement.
{"material": "amorphous Si₁O₀.₄₄N₁.₀₄ on InGaAs₂", "family": "amorphous insulators on silicon, germanium and other cubic channels", "design": {"channel": "InGaAs2", "host": "Si", "guest": null, "share": 0.5, "nitrogen": 0.7}, "what": "one periodic stack of amorphous Si₁O₀.₄₄N₁.₀₄ and InGaAs₂(001), with two interfaces", "formula": "Ga24In24As40N82O35Si73", "method": "A stack is periodic, with two abrupt interfaces on InGaAs₂(001), and has no native oxide, interlayer, hydrogen or fixed charge. Both of the channel's faces end in Ga and In. The insulator has just enough extra anions to take the electrons of the faces' cut bonds. The channel is an unstrained, ordered cell of eight atoms, and not a random alloy. The insulator was melted and quenched between the faces by the learned potential PET-MAD, with every mass set to 25 u, under restraints that keep the channel whole, its back bonds free of anions, the anions apart and the film unpolarised. Then r²SCAN relaxed it for up to about eight steps at one k-point, with the channel's inner planes held, and lined up the two sides by the potentials at their atoms. The insulator's edges are medians over 5 cells of the glass alone, which PET-MAD quenched and r²SCAN relaxed. They are from PBE0 with 1/ε∞ of exact exchange, in one snapshot of PET-MAD's zero-point and 300 K vibrations. The channel's edges are HSE06's at r²SCAN's lattice, with the valence edge raised as spin–orbit coupling raises r²SCAN's. The code is our DFT code, but for the channel's lattice and spin–orbit shift and the glass's ε∞, which are VASP's.", "check_against_measurements": {"summary": "This method failed its check, against internal photoemission from one group on 12 channels and photoemission from seven groups on silicon. Between channels, a change in the insulator's conduction edge over the channel's valence edge was 0.68 eV off (root mean square), where 0.5 was allowed and predicting no change gives 0.70. A change of insulator was 0.69 eV off for electrons, against 0.64, and 0.87 for holes, against 0.92. Without silica, both were about twice as far off as predicting no change. Against internal photoemission, the conduction edges of insulators other than silica lay 0.5 eV too low on silicon, on average, and 0.5 eV too high on germanium. Barriers for holes were 0.7 eV too high on average, and Al₂O₃'s and HfO₂'s on silicon 0.9 to 2.3 eV too high. Nine of the alloy channels weren't compared, SiGe among them. The channel's gap, which the barrier for electrons subtracts, is unchecked, as are the density, the permittivity and the bonds.", "properties": {}}, "caveats": ["The potential feels no long-range field, and it sets where the ions near the interface end up, and so the interface's dipole. Melting eight pairs again in r²SCAN moved their mean barriers by up to 0.7 eV, and the standard errors leave that out.", "A stack has a gap if r²SCAN gives it over 0.3 eV at its one k-point. The others are averaged in, and the mean is unsound if they are the majority.", "By our own rule, a cell is partly crystallised if its cations' strongest Bragg peak is over half a perfect crystal's. Glassy ones have 0.15 to 0.4 of it, and some lie between.", "The hybrid's gaps of these glasses can miss those of real films by about 2 eV either way. Silica's is 9.9 eV against a measured 8.9 (Afanas'ev and Stesmans, 2000)."], "this_stack": {"electron_barrier_ev": 3.664, "hole_barrier_ev": 1.604, "r2scan_gap_at_one_k_point_ev": 0.792}, "mean_of_all_stacks": {"electron_barrier_ev": null, "hole_barrier_ev": null, "percent_with_a_gap": 20.0}, "partly_crystallised": false, "strongest_bragg_peak_of_the_cations": 0.23, "mean_atom_of_the_channel_faces": {"bonds_to_insulator_anions": 1.875, "bonds_to_insulator_cations": 0.375, "bonds_along_the_face": 0.0, "share_with_under_four_bonds": 0.188}, "largest_force_left_ev_angstrom": 0.104, "quench_ps": 13.8, "structure_from_learned_potential": {"lattice_angstrom": [[11.782, 0.0, 0.0], [0.0, 11.782, 0.0], [0.0, 0.0, 34.259]], "sites_fractional": [["Ga", 0.998, 0.9834, 0.4262], ["In", 0.259, 0.295, 0.4345], ["Ga", 0.976, 0.4906, 0.4196], ["In", 0.2841, 0.7845, 0.4449], ["Ga", 0.4728, 0.0147, 0.4282], ["In", 0.761, 0.2403, 0.4232], ["Ga", 0.5165, 0.4985, 0.4129], ["In", 0.7451, 0.7803, 0.4329], ["As", 0.109, 0.3717, 0.3828], ["As", 0.3663, 0.1444, 0.3871], ["As", 0.1287, 0.8624, 0.3906], ["As", 0.3835, 0.6395, 0.3896], ["As", 0.6158, 0.3528, 0.3775], ["As", 0.8939, 0.116, 0.3837], ["As", 0.6067, 0.8904, 0.3874], ["As", 0.8754, 0.645, 0.3881], ["Ga", 0.0015, 0.2488, 0.3408], ["In", 0.2472, 0.0008, 0.3449], ["Ga", 0.0034, 0.7509, 0.344], ["In", 0.2516, 0.5043, 0.3448], ["Ga", 0.4903, 0.2405, 0.3399], ["In", 0.7473, 0.9976, 0.3427], ["Ga", 0.5014, 0.7546, 0.3441], ["In", 0.7502, 0.5022, 0.3436], ["As", 0.1151, 0.125, 0.3009], ["As", 0.385, 0.375, 0.3009], ["As", 0.1151, 0.625, 0.3009], ["As", 0.385, 0.875, 0.3009], ["As", 0.6151, 0.125, 0.3009], ["As", 0.885, 0.375, 0.3009], ["As", 0.6151, 0.625, 0.3009], ["As", 0.885, 0.875, 0.3009], ["Ga", 0.0, 0.0, 0.2579], ["In", 0.25, 0.25, 0.2579], ["Ga", 0.0, 0.5, 0.2579], ["In", 0.25, 0.75, 0.2579], ["Ga", 0.5, 0.0, 0.2579], ["In", 0.75, 0.25, 0.2579], ["Ga", 0.5, 0.5, 0.2579], ["In", 0.75, 0.75, 0.2579], ["As", 0.1151, 0.375, 0.2149], ["As", 0.385, 0.125, 0.2149], ["As", 0.1151, 0.875, 0.2149], ["As", 0.385, 0.625, 0.2149], ["As", 0.6151, 0.375, 0.2149], ["As", 0.885, 0.125, 0.2149], ["As", 0.6151, 0.875, 0.2149], ["As", 0.885, 0.625, 0.2149], ["Ga", 0.0, 0.25, 0.1719], ["In", 0.25, 0.0, 0.1719], ["Ga", 0.0, 0.75, 0.1719], ["In", 0.25, 0.5, 0.1719], ["Ga", 0.5, 0.25, 0.1719], ["In", 0.75, 0.0, 0.1719], ["Ga", 0.5, 0.75, 0.1719], ["In", 0.75, 0.5, 0.1719], ["As", 0.1151, 0.125, 0.129], ["As", 0.385, 0.375, 0.129], ["As", 0.1151, 0.625, 0.129], ["As", 0.385, 0.875, 0.129], ["As", 0.6151, 0.125, 0.129], ["As", 0.885, 0.375, 0.129], ["As", 0.6151, 0.625, 0.129], ["As", 0.885, 0.875, 0.129], ["Ga", 0.0042, 0.9956, 0.0866], ["In", 0.2547, 0.2456, 0.0848], ["Ga", 0.0057, 0.4949, 0.0872], ["In", 0.2523, 0.7495, 0.0851], ["Ga", 0.503, 0.9971, 0.0828], ["In", 0.7467, 0.2524, 0.0852], ["Ga", 0.5062, 0.4976, 0.0852], ["In", 0.7495, 0.751, 0.0839], ["As", 0.1224, 0.3769, 0.0422], ["As", 0.3912, 0.1266, 0.0407], ["As", 0.127, 0.8846, 0.0409], ["As", 0.3864, 0.6185, 0.0422], ["As", 0.6205, 0.3801, 0.0399], ["As", 0.8949, 0.13, 0.0445], ["As", 0.6237, 0.8713, 0.0335], ["As", 0.885, 0.609, 0.0451], ["Ga", 0.0032, 0.2587, 0.9993], ["In", 0.2691, 0.0115, 0.9891], ["Ga", 0.0024, 0.7445, 0.0122], ["In", 0.2716, 0.4775, 0.997], ["Ga", 0.4909, 0.2728, 0.9947], ["In", 0.7689, 0.0173, 0.9967], ["Ga", 0.4905, 0.7258, 0.9928], ["In", 0.7861, 0.4646, 0.995], ["O", 0.9216, 0.1549, 0.6089], ["Si", 0.4592, 0.1453, 0.6523], ["Si", 0.7124, 0.2765, 0.7866], ["O", 0.7885, 0.7708, 0.8408], ["Si", 0.0983, 0.6145, 0.6384], ["O", 0.9938, 0.9145, 0.7528], ["N", 0.2534, 0.4723, 0.5247], ["O", 0.3991, 0.8456, 0.975], ["O", 0.9596, 0.9284, 0.8257], ["N", 0.955, 0.8233, 0.5216], ["O", 0.074, 0.7371, 0.7169], ["Si", 0.6532, 0.7184, 0.5987], ["N", 0.7608, 0.7903, 0.9252], ["O", 0.1724, 0.9217, 0.859], ["Si", 0.6153, 0.3324, 0.6244], ["O", 0.5497, 0.1294, 0.687], ["Si", 0.7021, 0.0527, 0.5426], ["Si", 0.9252, 0.2856, 0.9284], ["N", 0.6665, 0.3533, 0.8711], ["N", 0.8566, 0.4021, 0.4476], ["O", 0.8655, 0.9147, 0.4557], ["Si", 0.5716, 0.3655, 0.8286], ["N", 0.3583, 0.2164, 0.5681], ["Si", 0.8469, 0.4893, 0.5423], ["Si", 0.6406, 0.8079, 0.5223], ["Si", 0.6138, 0.966, 0.6175], ["N", 0.92, 0.3726, 0.8861], ["N", 0.4081, 0.9075, 0.463], ["Si", 0.4621, 0.1128, 0.5687], ["O", 0.7379, 0.6644, 0.6317], ["Si", 0.0968, 0.1391, 0.495], ["N", 0.7321, 0.0309, 0.7308], ["Si", 0.8636, 0.6089, 0.6232], ["Si", 0.2617, 0.9039, 0.74], ["N", 0.567, 0.8681, 0.7607], ["Si", 0.6693, 0.0586, 0.6886], ["N", 0.97, 0.7555, 0.96], ["N", 0.3252, 0.1398, 0.6698], ["N", 0.0477, 0.5218, 0.7515], ["N", 0.7351, 0.7573, 0.5577], ["Si", 0.0626, 0.0669, 0.9279], ["Si", 0.9857, 0.4967, 0.8732], ["Si", 0.4501, 0.8742, 0.8575], ["Si", 0.6665, 0.7044, 0.8461], ["Si", 0.8231, 0.1479, 0.7231], ["Si", 0.2162, 0.2278, 0.653], ["N", 0.6268, 0.6603, 0.8021], ["N", 0.3138, 0.6021, 0.7833], ["O", 0.1135, 0.51, 0.8904], ["O", 0.5875, 0.8168, 0.8675], ["Si", 0.1915, 0.7342, 0.6911], ["N", 0.3984, 0.4562, 0.581], ["Si", 0.4946, 0.1409, 0.838], ["O", 0.7585, 0.9565, 0.8002], ["N", 0.5406, 0.6361, 0.5859], ["Si", 0.0687, 0.9998, 0.8418], ["Si", 0.6284, 0.7319, 0.7577], ["Si", 0.4544, 0.669, 0.5464], ["N", 0.4933, 0.7999, 0.5311], ["N", 0.3522, 0.99, 0.7679], ["N", 0.3905, 0.5556, 0.652], ["N", 0.6289, 0.9515, 0.5165], ["Si", 0.0271, 0.6988, 0.5053], ["N", 0.0052, 0.067, 0.8815], ["N", 0.2937, 0.5296, 0.9372], ["N", 0.8973, 0.3471, 0.9717], ["Si", 0.8625, 0.0645, 0.8989], ["Si", 0.2968, 0.7334, 0.7948], ["O", 0.6408, 0.9479, 0.663], ["Si", 0.437, 0.9229, 0.9381], ["Si", 0.8772, 0.7339, 0.5534], ["N", 0.0398, 0.1973, 0.9466], ["Si", 0.3419, 0.1901, 0.5174], ["O", 0.8131, 0.26, 0.8214], ["Si", 0.3692, 0.4073, 0.9284], ["Si", 0.0351, 0.5052, 0.7015], ["N", 0.063, 0.4621, 0.4685], ["N", 0.4387, 0.2976, 0.4989], ["N", 0.9306, 0.6125, 0.5272], ["N", 0.7255, 0.501, 0.5148], ["N", 0.0487, 0.0093, 0.4798], ["O", 0.7501, 0.7934, 0.7452], ["Si", 0.52, 0.1094, 0.9292], ["Si", 0.3211, 0.3171, 0.8431], ["Si", 0.8901, 0.854, 0.9356], ["N", 0.6307, 0.5104, 0.4494], ["Si", 0.9156, 0.2049, 0.5226], ["N", 0.1743, 0.0136, 0.7232], ["Si", 0.3724, 0.3272, 0.6008], ["Si", 0.2249, 0.5895, 0.8999], ["Si", 0.802, 0.299, 0.8669], ["O", 0.1486, 0.153, 0.6184], ["Si", 0.0383, 0.2679, 0.7246], ["O", 0.9273, 0.7125, 0.5975], ["N", 0.7224, 0.0373, 0.593], ["N", 0.9997, 0.4974, 0.8221], ["N", 0.7261, 0.5481, 0.9469], ["O", 0.6001, 0.4653, 0.6268], ["N", 0.1276, 0.066, 0.7995], ["Si", 0.0568, 0.7927, 0.7604], ["N", 0.5769, 0.9637, 0.9256], ["N", 0.5177, 0.182, 0.8856], ["N", 0.3632, 0.339, 0.9724], ["N", 0.9683, 0.1387, 0.7319], ["N", 0.4946, 0.0527, 0.6121], ["N", 0.9241, 0.6154, 0.8964], ["N", 0.4023, 0.8086, 0.8165], ["Si", 0.4693, 0.9301, 0.508], ["N", 0.7632, 0.2594, 0.7425], ["N", 0.6852, 0.2843, 0.4775], ["N", 0.3976, 0.0577, 0.947], ["N", 0.5895, 0.2194, 0.9525], ["Si", 0.3867, 0.4468, 0.5007], ["O", 0.5896, 0.838, 0.6058], ["O", 0.0723, 0.3076, 0.7685], ["N", 0.4844, 0.2747, 0.6289], ["Si", 0.5824, 0.3021, 0.9086], ["N", 0.4966, 0.9945, 0.832], ["N", 0.8365, 0.0742, 0.5208], ["Si", 0.0429, 0.1533, 0.5913], ["O", 0.3062, 0.5905, 0.8611], ["N", 0.3464, 0.1764, 0.8287], ["O", 0.6295, 0.6074, 0.7353], ["N", 0.3119, 0.4626, 0.4558], ["N", 0.784, 0.131, 0.6709], ["N", 0.9034, 0.3561, 0.5284], ["N", 0.1649, 0.7263, 0.9061], ["Si", 0.7841, 0.6389, 0.9141], ["O", 0.5226, 0.6577, 0.9459], ["N", 0.8207, 0.1992, 0.9044], ["Si", 0.9233, 0.9559, 0.498], ["O", 0.9892, 0.3734, 0.6976], ["O", 0.5967, 0.1603, 0.5395], ["N", 0.1507, 0.2313, 0.6958], ["N", 0.4059, 0.0506, 0.528], ["Si", 0.9636, 0.3669, 0.4812], ["Si", 0.0985, 0.4269, 0.7915], ["Si", 0.9518, 0.5787, 0.7839], ["Si", 0.5945, 0.5559, 0.9248], ["Si", 0.2755, 0.1054, 0.7918], ["N", 0.178, 0.5434, 0.6054], ["Si", 0.1896, 0.5196, 0.4819], ["O", 0.2868, 0.1928, 0.7543], ["O", 0.968, 0.8369, 0.8954], ["N", 0.4807, 0.5661, 0.5091], ["N", 0.7723, 0.9735, 0.8753], ["Si", 0.2483, 0.1352, 0.7136], ["N", 0.5138, 0.4323, 0.9185], ["N", 0.3657, 0.8689, 0.8973], ["Si", 0.8286, 0.9026, 0.8357], ["N", 0.727, 0.2737, 0.6079], ["N", 0.1644, 0.9689, 0.9364], ["N", 0.8865, 0.9972, 0.9451], ["O", 0.8218, 0.5606, 0.7714], ["N", 0.657, 0.4168, 0.7926], ["O", 0.9788, 0.7142, 0.7878], ["Si", 0.2142, 0.8704, 0.9013], ["N", 0.2993, 0.8113, 0.7054], ["Si", 0.3277, 0.5138, 0.8207], ["N", 0.1925, 0.8192, 0.7771], ["Si", 0.6201, 0.5861, 0.4917], ["Si", 0.0202, 0.7176, 0.9136], ["N", 0.1503, 0.6709, 0.4829], ["N", 0.2249, 0.4041, 0.8166], ["O", 0.5455, 0.1182, 0.4613], ["N", 0.5818, 0.2251, 0.8095], ["O", 0.3129, 0.3343, 0.8906], ["Si", 0.708, 0.9201, 0.7588], ["N", 0.1668, 0.5516, 0.6808], ["N", 0.0463, 0.1548, 0.5441], ["N", 0.2614, 0.3484, 0.6329], ["N", 0.4341, 0.4111, 0.8304], ["Si", 0.6768, 0.8891, 0.9012], ["Si", 0.0576, 0.037, 0.7532], ["N", 0.9654, 0.5745, 0.6572], ["Si", 0.4615, 0.9217, 0.7893], ["N", 0.6643, 0.7226, 0.4835], ["O", 0.3218, 0.6643, 0.5587], ["Si", 0.7851, 0.1528, 0.6224], ["Si", 0.7272, 0.4211, 0.4722], ["N", 0.9876, 0.2247, 0.478], ["N", 0.6702, 0.6114, 0.8824], ["O", 0.8397, 0.5111, 0.5891], ["Si", 0.6846, 0.5454, 0.7757], ["N", 0.2284, 0.1888, 0.4877], ["Si", 0.4809, 0.5353, 0.6162], ["Si", 0.5648, 0.2209, 0.4916], ["O", 0.1439, 0.7436, 0.6458], ["Si", 0.2661, 0.4936, 0.6481], ["Si", 0.2743, 0.5366, 0.5691]]}, "structure_after_r2scan": {"lattice_angstrom": [[11.782, 0.0, 0.0], [0.0, 11.782, 0.0], [0.0, 0.0, 34.259]], "sites_fractional": [["Ga", 0.0002, 0.9815, 0.4287], ["In", 0.2606, 0.2944, 0.4365], ["Ga", 0.9768, 0.4905, 0.4213], ["In", 0.2856, 0.7827, 0.4474], ["Ga", 0.4735, 0.0136, 0.4303], ["In", 0.7625, 0.2396, 0.4245], ["Ga", 0.5158, 0.4957, 0.4146], ["In", 0.7462, 0.7802, 0.435], ["As", 0.1103, 0.3715, 0.3843], ["As", 0.3682, 0.1442, 0.3886], ["As", 0.1295, 0.8602, 0.3924], ["As", 0.3856, 0.6397, 0.3911], ["As", 0.6177, 0.3526, 0.3784], ["As", 0.8968, 0.1149, 0.3856], ["As", 0.6069, 0.8893, 0.389], ["As", 0.8773, 0.6455, 0.3898], ["Ga", 0.0021, 0.2489, 0.3416], ["In", 0.2468, 0.0006, 0.3459], ["Ga", 0.004, 0.7515, 0.3444], ["In", 0.2528, 0.5051, 0.3456], ["Ga", 0.4905, 0.2403, 0.3404], ["In", 0.7479, 0.9978, 0.3438], ["Ga", 0.5017, 0.7543, 0.3447], ["In", 0.7518, 0.5038, 0.3442], ["As", 0.1151, 0.125, 0.3009], ["As", 0.385, 0.375, 0.3009], ["As", 0.1151, 0.625, 0.3009], ["As", 0.385, 0.875, 0.3009], ["As", 0.6151, 0.125, 0.3009], ["As", 0.885, 0.375, 0.3009], ["As", 0.6151, 0.625, 0.3009], ["As", 0.885, 0.875, 0.3009], ["Ga", 0.0, 0.0, 0.2579], ["In", 0.25, 0.25, 0.2579], ["Ga", 0.0, 0.5, 0.2579], ["In", 0.25, 0.75, 0.2579], ["Ga", 0.5, 0.0, 0.2579], ["In", 0.75, 0.25, 0.2579], ["Ga", 0.5, 0.5, 0.2579], ["In", 0.75, 0.75, 0.2579], ["As", 0.1151, 0.375, 0.2149], ["As", 0.385, 0.125, 0.2149], ["As", 0.1151, 0.875, 0.2149], ["As", 0.385, 0.625, 0.2149], ["As", 0.6151, 0.375, 0.2149], ["As", 0.885, 0.125, 0.2149], ["As", 0.6151, 0.875, 0.2149], ["As", 0.885, 0.625, 0.2149], ["Ga", 0.0, 0.25, 0.1719], ["In", 0.25, 0.0, 0.1719], ["Ga", 0.0, 0.75, 0.1719], ["In", 0.25, 0.5, 0.1719], ["Ga", 0.5, 0.25, 0.1719], ["In", 0.75, 0.0, 0.1719], ["Ga", 0.5, 0.75, 0.1719], ["In", 0.75, 0.5, 0.1719], ["As", 0.1151, 0.125, 0.129], ["As", 0.385, 0.375, 0.129], ["As", 0.1151, 0.625, 0.129], ["As", 0.385, 0.875, 0.129], ["As", 0.6151, 0.125, 0.129], ["As", 0.885, 0.375, 0.129], ["As", 0.6151, 0.625, 0.129], ["As", 0.885, 0.875, 0.129], ["Ga", 0.001, 0.9978, 0.0865], ["In", 0.253, 0.2472, 0.0853], ["Ga", 0.0028, 0.4961, 0.0879], ["In", 0.2506, 0.7512, 0.0853], ["Ga", 0.5017, 0.9956, 0.0831], ["In", 0.7457, 0.2532, 0.0852], ["Ga", 0.5052, 0.4973, 0.0856], ["In", 0.7465, 0.7536, 0.0837], ["As", 0.1154, 0.3753, 0.0439], ["As", 0.3872, 0.1243, 0.0424], ["As", 0.1237, 0.8856, 0.0415], ["As", 0.3824, 0.6162, 0.044], ["As", 0.6138, 0.3768, 0.0409], ["As", 0.8892, 0.1279, 0.0448], ["As", 0.615, 0.8711, 0.0344], ["As", 0.8791, 0.6068, 0.0463], ["Ga", 0.9971, 0.2567, 0.0006], ["In", 0.2615, 0.0109, 0.9909], ["Ga", 0.9948, 0.7458, 0.0146], ["In", 0.2638, 0.4766, 0.9998], ["Ga", 0.4804, 0.2681, 0.9962], ["In", 0.7503, 0.0236, 0.9972], ["Ga", 0.482, 0.7229, 0.9939], ["In", 0.7779, 0.4626, 0.9962], ["O", 0.919, 0.1543, 0.6111], ["Si", 0.4546, 0.1434, 0.6553], ["Si", 0.7006, 0.2757, 0.7889], ["O", 0.7767, 0.7689, 0.8439], ["Si", 0.0941, 0.616, 0.6398], ["O", 0.9822, 0.9152, 0.7547], ["N", 0.2556, 0.4719, 0.527], ["O", 0.3901, 0.843, 0.9774], ["O", 0.9478, 0.9243, 0.8283], ["N", 0.9554, 0.8209, 0.524], ["O", 0.0631, 0.7353, 0.719], ["Si", 0.6521, 0.7186, 0.6005], ["N", 0.7476, 0.7866, 0.9276], ["O", 0.1601, 0.918, 0.8609], ["Si", 0.6124, 0.3331, 0.6267], ["O", 0.5427, 0.1222, 0.6903], ["Si", 0.7022, 0.0533, 0.5444], ["Si", 0.9159, 0.2861, 0.9298], ["N", 0.6549, 0.351, 0.8739], ["N", 0.8579, 0.4012, 0.4494], ["O", 0.8678, 0.9126, 0.4579], ["Si", 0.5596, 0.3643, 0.8312], ["N", 0.358, 0.2179, 0.5708], ["Si", 0.8479, 0.4868, 0.5439], ["Si", 0.6405, 0.8065, 0.524], ["Si", 0.6126, 0.9668, 0.6193], ["N", 0.9077, 0.3743, 0.8884], ["N", 0.4083, 0.9077, 0.4656], ["Si", 0.4598, 0.1128, 0.5719], ["O", 0.7369, 0.6649, 0.6335], ["Si", 0.0986, 0.1373, 0.4974], ["N", 0.7267, 0.0293, 0.733], ["Si", 0.8612, 0.6075, 0.6247], ["Si", 0.2492, 0.9025, 0.7425], ["N", 0.5573, 0.8668, 0.7628], ["Si", 0.6648, 0.056, 0.6905], ["N", 0.9575, 0.7567, 0.9633], ["N", 0.3198, 0.1419, 0.6727], ["N", 0.0379, 0.5224, 0.7538], ["N", 0.7345, 0.7537, 0.5594], ["Si", 0.0695, 0.0766, 0.9258], ["Si", 0.9741, 0.4981, 0.8753], ["Si", 0.4394, 0.871, 0.859], ["Si", 0.6549, 0.7018, 0.8483], ["Si", 0.8147, 0.1493, 0.7254], ["Si", 0.2115, 0.2312, 0.656], ["N", 0.6158, 0.6588, 0.8042], ["N", 0.2967, 0.5994, 0.7872], ["O", 0.1009, 0.5091, 0.8937], ["O", 0.5765, 0.8143, 0.8696], ["Si", 0.1828, 0.728, 0.694], ["N", 0.3968, 0.4575, 0.5852], ["Si", 0.4832, 0.1387, 0.8401], ["O", 0.7445, 0.9543, 0.8028], ["N", 0.5378, 0.6374, 0.5892], ["Si", 0.0571, 0.9964, 0.8431], ["Si", 0.6189, 0.7311, 0.7598], ["Si", 0.4537, 0.6686, 0.549], ["N", 0.4932, 0.7986, 0.5329], ["N", 0.3404, 0.9878, 0.7706], ["N", 0.3887, 0.5591, 0.656], ["N", 0.6283, 0.9506, 0.5193], ["Si", 0.0284, 0.6957, 0.507], ["N", 0.9961, 0.0657, 0.8834], ["N", 0.2799, 0.525, 0.9403], ["N", 0.8907, 0.3451, 0.974], ["Si", 0.8523, 0.0621, 0.9024], ["Si", 0.2832, 0.7322, 0.7966], ["O", 0.6417, 0.9454, 0.6644], ["Si", 0.4269, 0.9194, 0.9399], ["Si", 0.8767, 0.7307, 0.5548], ["N", 0.0333, 0.1982, 0.9479], ["Si", 0.3437, 0.1903, 0.5199], ["O", 0.8014, 0.2591, 0.8238], ["Si", 0.3564, 0.403, 0.9311], ["Si", 0.0289, 0.5074, 0.7035], ["N", 0.0646, 0.4608, 0.4705], ["N", 0.4408, 0.2976, 0.5016], ["N", 0.9316, 0.6096, 0.5291], ["N", 0.7269, 0.4995, 0.5163], ["N", 0.051, 0.0066, 0.4824], ["O", 0.7413, 0.7917, 0.7479], ["Si", 0.5108, 0.1051, 0.9311], ["Si", 0.3088, 0.3144, 0.8458], ["Si", 0.8747, 0.8534, 0.9386], ["N", 0.6284, 0.5066, 0.4519], ["Si", 0.9164, 0.2029, 0.5243], ["N", 0.1642, 0.0129, 0.7253], ["Si", 0.3708, 0.3275, 0.6043], ["Si", 0.2123, 0.5877, 0.903], ["Si", 0.7908, 0.2981, 0.8691], ["O", 0.1454, 0.1607, 0.6205], ["Si", 0.0308, 0.2693, 0.7267], ["O", 0.9273, 0.7096, 0.599], ["N", 0.7198, 0.0401, 0.5951], ["N", 0.9895, 0.4993, 0.8244], ["N", 0.7133, 0.5465, 0.9492], ["O", 0.5962, 0.4657, 0.6309], ["N", 0.1162, 0.0639, 0.8017], ["Si", 0.0438, 0.7924, 0.7621], ["N", 0.5664, 0.9605, 0.9277], ["N", 0.5072, 0.1783, 0.8881], ["N", 0.3513, 0.3355, 0.9758], ["N", 0.9597, 0.1409, 0.7344], ["N", 0.4918, 0.0522, 0.6151], ["N", 0.9122, 0.6151, 0.8994], ["N", 0.391, 0.8058, 0.8181], ["Si", 0.47, 0.9304, 0.5104], ["N", 0.7523, 0.2586, 0.7453], ["N", 0.6887, 0.2817, 0.4796], ["N", 0.3899, 0.0542, 0.9504], ["N", 0.581, 0.2146, 0.9549], ["Si", 0.3891, 0.4457, 0.5028], ["O", 0.591, 0.8397, 0.6064], ["O", 0.0635, 0.3087, 0.7708], ["N", 0.4823, 0.2736, 0.6325], ["Si", 0.5713, 0.2984, 0.9108], ["N", 0.4851, 0.9921, 0.8343], ["N", 0.8372, 0.0728, 0.523], ["Si", 0.0403, 0.1533, 0.5934], ["O", 0.2962, 0.5878, 0.8651], ["N", 0.3345, 0.1736, 0.8316], ["O", 0.6184, 0.6065, 0.7375], ["N", 0.3135, 0.4613, 0.4583], ["N", 0.7774, 0.1323, 0.6733], ["N", 0.9048, 0.3541, 0.5302], ["N", 0.1528, 0.7256, 0.9095], ["Si", 0.7711, 0.6374, 0.9161], ["O", 0.5086, 0.6518, 0.9477], ["N", 0.8128, 0.1986, 0.9068], ["Si", 0.9251, 0.9537, 0.5003], ["O", 0.9838, 0.3756, 0.6996], ["O", 0.5987, 0.1603, 0.5408], ["N", 0.1439, 0.232, 0.6984], ["N", 0.4065, 0.051, 0.5309], ["Si", 0.9652, 0.3645, 0.4827], ["Si", 0.0882, 0.4277, 0.7939], ["Si", 0.9405, 0.5786, 0.7856], ["Si", 0.5824, 0.5512, 0.9264], ["Si", 0.2644, 0.1029, 0.7942], ["N", 0.1775, 0.5437, 0.6081], ["Si", 0.1915, 0.518, 0.4841], ["O", 0.2774, 0.1902, 0.7569], ["O", 0.9552, 0.8383, 0.899], ["N", 0.4821, 0.5645, 0.5122], ["N", 0.7625, 0.9721, 0.8776], ["Si", 0.2399, 0.1339, 0.7158], ["N", 0.5017, 0.427, 0.922], ["N", 0.3553, 0.8659, 0.8993], ["Si", 0.8161, 0.9008, 0.8379], ["N", 0.7258, 0.2765, 0.6109], ["N", 0.1588, 0.9713, 0.9376], ["N", 0.8604, 0.9943, 0.9485], ["O", 0.8105, 0.557, 0.7736], ["N", 0.6446, 0.4159, 0.7953], ["O", 0.9637, 0.7146, 0.7892], ["Si", 0.204, 0.8682, 0.9029], ["N", 0.289, 0.8052, 0.71], ["Si", 0.3144, 0.5118, 0.8244], ["N", 0.1783, 0.8189, 0.7798], ["Si", 0.6202, 0.5843, 0.4937], ["Si", 0.0074, 0.7186, 0.9165], ["N", 0.1538, 0.6687, 0.4853], ["N", 0.2116, 0.4023, 0.8208], ["O", 0.5458, 0.1172, 0.4635], ["N", 0.5703, 0.2241, 0.8123], ["O", 0.3008, 0.3289, 0.8938], ["Si", 0.6985, 0.919, 0.7607], ["N", 0.1628, 0.557, 0.6837], ["N", 0.0457, 0.1529, 0.5462], ["N", 0.2609, 0.3515, 0.637], ["N", 0.4215, 0.4089, 0.8339], ["Si", 0.667, 0.8869, 0.903], ["Si", 0.047, 0.037, 0.7549], ["N", 0.962, 0.5738, 0.6589], ["Si", 0.4504, 0.9199, 0.7912], ["N", 0.6639, 0.7211, 0.4852], ["O", 0.3213, 0.6639, 0.5615], ["Si", 0.7824, 0.1543, 0.6247], ["Si", 0.7278, 0.4193, 0.4739], ["N", 0.9897, 0.2225, 0.4799], ["N", 0.6574, 0.6084, 0.8846], ["O", 0.8389, 0.5095, 0.5907], ["Si", 0.6733, 0.5437, 0.7777], ["N", 0.2302, 0.1885, 0.49], ["Si", 0.4784, 0.5373, 0.62], ["Si", 0.5668, 0.2202, 0.4936], ["O", 0.1374, 0.7449, 0.6483], ["Si", 0.2651, 0.4971, 0.6511], ["Si", 0.2741, 0.536, 0.5715]]}, "definitions": "The barrier for holes is the channel's valence edge less the insulator's, and that for electrons is the insulator's conduction edge less the channel's. By our own rule, the glass's valence edge passes over one filled level for every 20 anions, which in oxides usually puts it 0.2 to 0.7 eV under the highest, and with nitrogen can put it further. Its conduction edge passes over up to as many empty levels that are spread over fewer than ten atoms.", "notes_on_the_results": {"why_null": "Most of this design's stacks have no gap, so charge can cross their interfaces and pin the line-up. The mean barriers are left null, as are those of each stack with no gap."}, "run_times": ["r²SCAN and HSE06 on the channel's crystal in our DFT code (8 atoms): 279 s on 16 vCPUs (AMD EPYC).", "melt, quench and vibrations of the glass with PET-MAD, 6 runs (129 atoms): 2,822 to 3,154 s each on 4 vCPUs (AMD EPYC).", "r²SCAN relaxation of the glass in our DFT code, 5 runs (129 atoms): 83 to 142 s each on 16 vCPUs (AMD EPYC, Intel Xeon).", "levels of the glass in our DFT code, once with HSE06 and twice with dielectric-dependent PBE0, 5 runs (129 atoms): 141 to 441 s each on 16 vCPUs (AMD EPYC, Intel Xeon).", "r²SCAN relaxation of the glass in our DFT code, with no result: 363 s on 16 vCPUs (Intel Xeon).", "melt and quench of the insulator on the channel with PET-MAD, 10 runs (278 atoms): 580 to 1,343 s each on 16 vCPUs (AMD EPYC, Intel Xeon).", "r²SCAN relaxation of the stack in our DFT code, 10 runs (278 atoms): 230 to 910 s each on 16 vCPUs (AMD EPYC, Intel Xeon)."]}